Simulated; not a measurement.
{"formula": "Al5C3N", "space_group": "P6_3/mmc", "property": "Raman spectrum", "method": {"name": "harmonic modes at Γ, from force constants, Born charges and Raman tensors by perturbation theory in r²SCAN, with Placzek's formula for a powder's areas at 532 nm and 300 K, off resonance", "program": "The DFT code, with our own scripts for the modes, their symmetries and their areas", "known_error": "In our tests on 40 insulators, half of 110 measured Raman lines were met within 1.4%, and nine in ten within 7%; the line of largest area was the one that is measured strongest in 8 of 10 crystals (whose spectra we took from memory), and no efficiency was set against a measured one."}, "notes": ["Strongest means of largest area. Widths aren't calculated, and a narrow line may stand taller.", "Only a few kinds of bond are examined in naming a mode's motion, so it may also stretch others.", "The remaining notes are on the crystal's structure and ground state.", "A measured crystal that otherwise matches it is reported with a distortion to a lower symmetry, which the calculated one lacks.", "The gap in r²SCAN is typically 20 to 30% too narrow, by our tests."], "caution": "Some of these results are doubtful; see the notes after them.", "structure": {"cell": {"a": 3.328, "c": 20.806}, "sites": [["Al", "2c", "1/3", "2/3", 0.25], ["Al", "4e", 0, 0, 0.1541], ["Al", "4f", "1/3", "2/3", 0.0479], ["C", "2a", 0, 0, 0], ["C", "4f", "1/3", "2/3", 0.14], ["N", "2b", 0, 0, 0.25]], "relaxed_in": "r²SCAN", "starting_structure": "a measured one from the Crystallography Open Database"}, "values": {"lines_allowed_by_symmetry": 11, "strongest_line_cm-1": 858, "strongest_line_percent_of_area": 53, "strongest_line_efficiency_1e-9_per_cm_per_sr": 390, "total_efficiency_1e-9_per_cm_per_sr": 750, "lines": [{"frequency_cm-1": 91, "symmetry": "E2g", "area_percent_of_strongest": 6, "kinetic_energy_and_motion": "Al 70%, C 18%"}, {"frequency_cm-1": 204, "symmetry": "E1g", "area_percent_of_strongest": 4, "kinetic_energy_and_motion": "Al 74%, C 26%"}, {"frequency_cm-1": 279, "symmetry": "E2g", "area_percent_of_strongest": "<1", "kinetic_energy_and_motion": "Al 94%"}, {"frequency_cm-1": 288, "symmetry": "E1g", "area_percent_of_strongest": 9, "kinetic_energy_and_motion": "Al 97%"}, {"frequency_cm-1": 304, "symmetry": "E2g", "area_percent_of_strongest": 2, "kinetic_energy_and_motion": "Al 78%"}, {"frequency_cm-1": 317, "symmetry": "A1g", "area_percent_of_strongest": 1, "kinetic_energy_and_motion": "Al 85%, C 15%"}, {"frequency_cm-1": 520, "symmetry": "A1g", "area_percent_of_strongest": 58, "kinetic_energy_and_motion": "Al 88%"}, {"frequency_cm-1": 647, "symmetry": "E2g", "area_percent_of_strongest": 2, "kinetic_energy_and_motion": "N 70%, Al 30%; stretches Al–N"}, {"frequency_cm-1": 758, "symmetry": "E1g", "area_percent_of_strongest": 1, "kinetic_energy_and_motion": "C 71%, Al 29%; stretches Al–C"}, {"frequency_cm-1": 760, "symmetry": "E2g", "area_percent_of_strongest": 8, "kinetic_energy_and_motion": "C 72%, Al 28%; stretches Al–C"}, {"frequency_cm-1": 858, "symmetry": "A1g", "area_percent_of_strongest": 100, "kinetic_energy_and_motion": "C 73%, Al 27%; stretches Al–C"}], "optical_modes_by_where_symmetry_allows_them": {"Raman": "3A1g + 3E1g + 5E2g", "infrared": "5A2u + 5E1u", "neither Raman nor infrared": "5B1g + 4B2u + 4E2u"}, "mean_electronic_permittivity": 6.52}, "ground_state": {"method": "r²SCAN", "program": "dft", "energy_above_hull_meV_per_atom": 47, "magnetic_order": "none"}, "notes_on_the_results": {"notes": ["In the vibration at 858 cm⁻¹, with the largest move of an atom taken as 0.1 Å, the first-order changes of length include −0.10 to +0.14 Å for Al–C (1.92 to 2.29 Å long, and changing most at 1.92).", "For the three strongest lines, the sites with at least 15% of the kinetic energy are: C2 (73%) and Al3 (24%) in the A1g line at 858 cm⁻¹; Al3 (62%) and Al2 (26%) in the A1g line at 520 cm⁻¹; Al3 (87%) in the E1g line at 288 cm⁻¹. An element's sites are numbered in the structure's order.", "With a least direct gap of only 2.56 eV in r²SCAN, the Raman strengths are rough, and in our test a gap of 1.2 eV gave ZnO the wrong strongest line. They grow fast as a gap narrows, so any error in the gap shows in them, and a laser of 2.33 eV that is near the real gap, or above it, gives other strengths, by resonance.", "A separate calculation of its harmonic spectrum, by frozen waves, found no imaginary mode at its own wavevectors.", "The remaining notes are on the crystal's structure and ground state.", "The crystal's relaxation began in space group P6_3mc with 18 atoms in the primitive cell, and ended within 0.03 Å of the higher symmetry of space group P6_3/mmc."]}, "run_times": {"this_property": ["r²SCAN DFPT Γ-point phonons, permittivity and Born charges with their ground state (18 atoms, 128 k-points, further k-points of its own for the field's response): 25 s on 16 vCPUs (AMD EPYC).", "r²SCAN DFPT Raman tensors and χ⁽²⁾ with their ground state (18 atoms, 98 k-points, 242-point k-mesh for the density and further k-points of its own for the field's response): 65 s on 16 vCPUs (AMD EPYC).", "Together these used 24 vCPU-minutes."]}}